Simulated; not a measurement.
{"fragment": "F", "formula": "F", "covered_by": "N*, 6 in the cell, or 5.9 a nm²", "face": "Ru(0001)", "about": "Part of a network of reactions for the thermal atomic layer deposition of Ru on itself. The slab was cut from the crystal at rev-vdW-DF2's lattice (a = 2.711, c = 4.276 Å), and is 6.4 Å thick, with its lowest 50% of atoms held. In rev-vdW-DF2's tests of this slab with Cl, CO and an adatom, a finer k-mesh than the energies' moved an energy of adsorption by up to 0.01 eV (0.5%), a wider cell (where the site was the same) by 0.01 eV (0.6%), and more held layers by 0.07 eV (3.3%), where the percentages are of those energies' mean size.", "method": "Plane-wave PAW DFT in our DFT code. rev-vdW-DF2 made the structures and vibrations, from starts that learned potentials proposed, and r²SCAN+rVV10, optB88-vdW and RPBE are single points on those structures. optB88-vdW is close kin to rev-vdW-DF2, so their agreement shows little. RPBE has no dispersion, so it binds large fragments too weakly, to the slab and to each other. A star marks what is adsorbed. Energies are electronic, with no zero-point energy unless they say so. PET-MAD ran with D3 dispersion. The slab is Ru64, with its lowest 32 atoms held, in a cell of 1.02 nm² by 22.5 Å, with a dipole correction. Its k-mesh is 2×2 shifted for structures and 3×3 shifted for energies, which are extrapolated from a Gaussian smearing of 0.2 eV. Each energy had a search for lower electronic states. rev-vdW-DF2's also tested for a magnet, and the other methods have spin only where it found one. In a bond or a structure the slab's atoms are marked (s) and the layer's (l), and z is from the slab's highest atom under the layer alone. Atoms count as bonded within 1.22 times the sum of their covalent radii plus 0.1 Å, and hollows of different stacking aren't told apart. Wavenumbers are with the slab held still, so by the reduced mass the stretch of a bond to one of its atoms is too low, by up to about half where that atom is much the lighter. The layer is held still too, so the stretch of a heavy atom's bond to one of its light atoms can be several times too low. The layer's copies are spectators, and whatever the equation names is added to them. Every structure has that same count, which stay whole on the slab but are arranged anew, and its energy is taken against the layer alone, as its own search arranged it, which needn't be the lowest way. What is added can squeeze the spectators into the rest of a small cell, which can cost more than on a wide face at this coverage. Only a metal atom that is added, bare or in a complex, may bond to spectators, and not if one of its ligands is their like. Any other bond to one counts as another species, and so as another step. Whether such a layer would form, or last at a process's temperature, isn't tested here.", "the_layer_alone_in_rev-vdW-DF2": {"copies_by_their_bonds": {"N to 3 Ru": 6}}, "known_errors": ["Against 9 binding energies of H, O and small molecules on Ru, Rh and Ir, derived from measurements, the mean absolute error was 0.33 eV (29% of the mean size) in rev-vdW-DF2, 0.49 (43%) in r²SCAN+rVV10, 0.33 (29%) in optB88-vdW and 0.29 (25%) in RPBE. In rev-vdW-DF2, all of them were too strong. RPBE's error is mostly that of NH₃ and two alkanes, which it binds too weakly or not at all. In rev-vdW-DF2, 7 differences between them of over 0.2 eV (0.61 on average) were 25% off, and 100% had the right sign. So rev-vdW-DF2 missed our pass mark (0.2 eV and 25%, with differences under 50% off and 85% right in sign). Trends between faces are barely tested. No measured case had a halogen, a precursor or a large ligand, or was on Mo or a compound.", "That check is of clean faces. Among spectators only two values were checked, water's binding among O on Ru and CO's barrier to burning among O on Rh (with 0.44 of a layer, against the measured 0.5), and the mean absolute error was 0.18 eV (20% of the mean size) in rev-vdW-DF2, 0.33 (37%) in r²SCAN+rVV10, 0.18 (21%) in optB88-vdW and 0.27 (30%) in RPBE. These are too few for a pass.", "A lower arrangement may exist. A fragment that is no step's reactant has seldom had such a start.", "Of 161 random states and tops on covered faces, a search twice as long from another seed found one lower by over 0.1 eV for 29 (18%), by 1.12 eV at most, and only a higher one for 25. It found one for 1 of the 2 that had none.", "In 14 random cases with no spin in the narrower cells, VASP's r²SCAN+rVV10 gave the saddles' heights over their two ends within 0.008 eV of this program's on average (1.0% of their mean size), and 0.04 eV at worst."], "search": "The learned potential PET-MAD relaxed 56 starts, and then 32 changes to the lowest. Another learned potential relaxed the lowest again. DFT relaxed 5 of the proposed structures.", "reaction": "F(g) → F*", "its_energy_eV": {"covered": {"rev-vdW-DF2": -4.02, "r²SCAN+rVV10": -3.9, "optB88-vdW": -3.99, "RPBE": -3.5, "range": "0.52 eV, 13% of their mean size (0.12 eV without RPBE)", "signs": "agree"}, "clean": {"rev-vdW-DF2": -4.28, "r²SCAN+rVV10": -4.22, "optB88-vdW": -4.25, "RPBE": -3.74}}, "rise_from_the_clean_face_eV": {"rev-vdW-DF2": 0.26, "r²SCAN+rVV10": 0.32, "optB88-vdW": 0.26, "RPBE": 0.24, "range": "0.08 eV, 30% of their mean size (0.06 eV without RPBE)", "signs": "agree"}, "in_rev-vdW-DF2": {"bonded": "F to 1 Ru", "bonded_on_the_clean_face": "F to 3 Ru", "bonds_to_the_slab_Å": {"F1–Ru(s)": [1.93]}, "bader_charge_e": -0.58, "work_function_eV": {"the_layer_alone": 5.84, "with_it": 6.18}, "wavenumbers_cm-1": "109 111 498", "to_the_nearest_spectators_Å": ["F1–N(l) 3.27", "F1–N(l) 3.29", "F1–N(l) 3.29"], "structure_Å": "F1 0.00 0.00 1.82; Ru(s) -0.01 -0.01 -0.11; N(l) -0.11 3.17 1.00; N(l) -2.70 -1.69 1.00; N(l) 2.80 -1.51 1.00"}, "run_times": ["a search for a fragment's layers with the learned potential PET-MAD (84 atoms): 798 s on 16 vCPUs (AMD EPYC).", "anneals by molecular dynamics, and relaxations with a learned potential, and not DFT (70 atoms): 89 s on one shared H100.", "relaxations with a learned potential, and not DFT, 2 runs (70 to 71 atoms): 1 s each on one shared H100.", "rev-vdW-DF2 relaxation of a slab in our DFT code, 9 runs (70 to 71 atoms): 25 to 144 s each on 16 vCPUs (AMD EPYC, Intel Xeon).", "rev-vdW-DF2 single point on a slab in our DFT code, with a search for lower electronic states, 3 runs (70 to 71 atoms): 19 to 235 s each on 16 vCPUs (AMD EPYC).", "a search for a fragment's poses with the learned potential PET-MAD (65 atoms): 40 s on 16 vCPUs (AMD EPYC).", "a search for a fragment's poses among spectators with the learned potential PET-MAD (71 atoms): 64 s on 16 vCPUs (AMD EPYC).", "r²SCAN+rVV10 single point on a slab in our DFT code, with a search for lower electronic states, 2 runs (70 to 71 atoms): 133 to 216 s each on 16 vCPUs (AMD EPYC, Intel Xeon).", "optB88-vdW single point on a slab in our DFT code, with a search for lower electronic states, 2 runs (70 to 71 atoms): 35 to 44 s each on 16 vCPUs (AMD EPYC).", "RPBE single point on a slab in our DFT code, with a search for lower electronic states, 2 runs (70 to 71 atoms): 33 to 48 s each on 16 vCPUs (AMD EPYC).", "rev-vdW-DF2 force constants of an adsorbate by finite differences in our DFT code (71 atoms): 121 s on 16 vCPUs (Intel Xeon)."]}